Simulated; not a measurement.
{"formula": "Ga3AlAs4", "space_group": "P-43m", "property": "a dopant's or impurity's charge states, levels and formation energy", "of": {"defect": "Ge on As's site"}, "series": ["Guests on As's site in Ga3AlAs4 (P-43m)", "Ge on As's site in different crystals"], "results": {"r²SCAN": {"method": {"name": "r²SCAN supercell at one k-point, searched from several starting structures in PBEsol, corrected for its size, and set against HSE06's band edges, with the energies of the states that are stable or nearly so from a larger supercell of 96 atoms at four k-points", "program": "VASP 6.6.1 for the supercells and the alignment of the band edges, and our DFT code for the host's permittivities, gap in HSE06 and competing phases, with our own scripts for the search, the relaxations and the size correction", "known_error": "As it's run here, 23 levels of single acceptors were 0.20 eV from measured ones on average, or 48% of their mean depth, and mostly too deep. It gave no value for 1 more, which may be the harder ones. The tests of the method as it's run here weren't blind: the calculation, and our rules for which values count, were refined after results on those cases had been seen, though nothing was fitted to them. With earlier builds and no larger supercell, a blind test missed our pass mark on 15 acceptors, whose depths were 0.20 eV from measured ones on average (75% of the mean depth), and mostly too large. Formation energies were checked only for 8 interstitial 3d metals in Si, and were 0.43 eV (16%) from measured ones on average, and mostly too low.", "formation_energies": "They are VASP's, all shifted by under 0.01 eV, which is our DFT code's difference from it on single points at a charge of −1, each with its own elements. That is because VASP's PAW files here are lighter."}, "values": {"host_band_gap_in_HSE06_eV": 1.67, "stable_charges": [0, -1], "transition_levels": [{"charges": "0/-1", "above_valence_band_eV": 0.14, "below_conduction_band_eV": 1.53, "kind": "probably a shallow acceptor"}], "formation_energy_with_fermi_level_at_valence_band_top_eV": {"0": 0.98, "-1": 1.11}, "formation_energy_with_fermi_level_in_mid_gap_eV": 0.28, "growth_for_these_energies": {"favours_the_defect": "most", "chemical_potentials_from_elements_at_0_K_eV": {"Ge": 0.0, "As": -0.9}, "in_equilibrium_with": ["elemental Ga", "elemental Ge", "solid GaAs from the Materials Project"]}, "unpaired_electrons": {"0": 1, "-1": 0}}, "bader_charges": {"method": "Bader's partition of r²SCAN's density in our DFT code, on VASP's structures and spins, in units of e. They are usually much smaller than formal charges.", "by_the_cell's_charge": {"0": {"guest": -0.71, "atom_that_it_replaces": -1.1, "nearest_neighbours": [{"element": "Ga", "count": 3, "mean_charge": 0.64, "in_the_perfect_crystal": 0.77}, {"element": "Al", "count": 1, "mean_charge": 1.99, "in_the_perfect_crystal": 2.1}]}, "−1": {"guest": -0.9, "atom_that_it_replaces": -1.1, "nearest_neighbours": [{"element": "Ga", "count": 3, "mean_charge": 0.63, "in_the_perfect_crystal": 0.77}, {"element": "Al", "count": 1, "mean_charge": 2.04, "in_the_perfect_crystal": 2.1}]}}}, "second_code": {"method": "Our DFT code repeated the stable states in r²SCAN as single points on VASP's structures and spins, with its own PAW files and its own energies of the elements. It then searched each for a lower electronic state, with the spin free and the atoms held. The structures, the band edges, any change in a larger supercell and any hydrogen-like estimate are taken from the first calculation, so those aren't checked.", "levels_above_valence_band": {"(0/−1)": {"VASP_eV": 0.14, "dft_eV": 0.14, "difference_as_percent_of_the_gap": 0.0}}, "formation_energy_from_the_elements_in_mid_gap": {"VASP_eV": 1.18, "dft_eV": 1.18, "difference_as_percent": -0.1}, "search_by_charge": {"0": "It found no state more than 0.05 eV lower.", "−1": "It found no state more than 0.05 eV lower."}}}, "HSE06": {"method": {"name": "HSE06 supercell at one k-point, with the atoms relaxed from where r²SCAN left them after a search in PBEsol, and corrected for its size, with r²SCAN's changes of energy in a larger supercell of 96 atoms at four k-points", "program": "Our DFT code, after the semilocal runs in VASP 6.6.1, with our own scripts for the search, the relaxations and the size correction", "known_error": "As it's run here, 22 levels of single acceptors were 0.12 eV from measured ones on average, or 29% of their mean depth. It gave no value for 2 more, which may be the harder ones. The tests of the method as it's run here weren't blind: the calculation, and our rules for which values count, were refined after results on those cases had been seen, though nothing was fitted to them."}, "values": {"host_band_gap_eV": 1.67, "stable_charges": [0, -1], "transition_levels": [{"charges": "0/-1", "above_valence_band_eV": 0.28, "below_conduction_band_eV": 1.39, "doubt": "Its hole may be widely spread, which in so small a cell makes it too deep"}]}}, "DD-RSH-CAM": {"method": {"name": "DD-RSH-CAM supercell at one k-point, with the atoms relaxed from where r²SCAN left them after a search in PBEsol, and corrected for its size, with r²SCAN's changes of energy in a larger supercell of 96 atoms at four k-points", "program": "Our DFT code, after the semilocal runs in VASP 6.6.1, with our own scripts for the search, the relaxations and the size correction", "known_error": "As it's run here, 20 levels of single acceptors were 0.53 eV from measured ones on average, or 122% of their mean depth, and mostly too deep. We count that as a miss. It gave no value for 4 more, which may be the harder ones. The tests of the method as it's run here weren't blind: the calculation, and our rules for which values count, were refined after results on those cases had been seen, though nothing was fitted to them."}, "values": {"host_band_gap_eV": 1.89, "stable_charges": [0, -1], "transition_levels": [{"charges": "0/-1", "above_valence_band_eV": 0.35, "below_conduction_band_eV": 1.55, "doubt": "Its hole may be widely spread, which in so small a cell makes it too deep"}]}}}, "agreement": "The functionals r²SCAN, HSE06 and DD-RSH-CAM agree that this defect can turn negative (an acceptor level), and that it is stable at a charge of 0 and −1. A level counts here however deep it is, and needn't dope the crystal. The one level that can be compared is (0/−1): r²SCAN, HSE06 and DD-RSH-CAM put it 8%, 17% and 19% of the way up their gaps, and differ by 11% of the gap. These results aren't independent: the hybrids start from r²SCAN's structures and spins, or from each other's, and try no other charge, and r²SCAN takes HSE06's band edges.", "formation_energy_from_the_elements_in_mid_gap": {"about": "The guest comes from its element at 0 K, and any atom that it replaces returns to its own, so no compound limits their chemical potentials. The Fermi level is in the middle of HSE06's gap, and each method has its own lowest charge there. The elements have r²SCAN's structures and magnetic orders in each method, but for weak moments and moves worth under 0.05 eV, and any change that r²SCAN found in a larger supercell is added in each. Unless it's noted otherwise, the r²SCAN and rev-vdW-DF2 values are VASP's, shifted by our DFT code's difference from it on single points in r²SCAN. The HSE06 value comes from the same code and supercells as its levels, with no dispersion forces. The rev-vdW-DF2 value comes from single points in VASP on r²SCAN's structures and spins, at each charge within 0.5 eV of the lowest in r²SCAN. HSE06's and rev-vdW-DF2's formation energies haven't been checked against measurements.", "r²SCAN": {"program": "VASP, shifted towards our DFT code", "charge": -1, "energy_eV": 1.18}, "HSE06": {"program": "our DFT code", "charge": -1, "energy_eV": 1.26, "by_charge_with_fermi_level_at_valence_band_top_eV": {"0": 1.81, "−1": 2.1}}, "rev-vdW-DF2": {"program": "VASP, shifted towards our DFT code", "charge": -1, "energy_eV": 1.02}, "agreement": {"on_the_sign": "they agree", "spread_eV": 0.24, "spread_as_percent_of_the_mean_size": 21}}, "explaining_quantities": {"about": "These are for the first supercell, and the charges that came out stable, except those whose energy is only an estimate. Each functional relaxes from the last one's structure, and stops once it's predicted to gain under 8 meV more (16 in r²SCAN, after its first step), so distances may be a few hundredths of an Å off its own minimum, or still the last one's. One k-point can split bonds that should be equal, by as much as 6% for a soft centre in a narrow gap, and so a splitting of that size doesn't show a real distortion. A guest's move off its site may be false too. Orbitals are Kohn–Sham ones at the supercell's one k-point, which misses the band edges, and count from that functional's own valence-band top with no correction for the cell's charge, so they aren't transition levels. The nearest atoms needn't all be bonded.", "host_band_edges_on_r²SCAN's_structure_with_the_mean_potentials_aligned": {"r²SCAN": {"valence_band_top_eV": 0.0, "conduction_band_bottom_eV": 1.28}, "HSE06": {"valence_band_top_eV": -0.18, "conduction_band_bottom_eV": 1.49}}, "host_static_permittivity_in_r²SCAN_principal_values": [12.6, 12.6, 12.6], "r²SCAN": {"moments_and_shares": "within VASP's atomic spheres", "nearest_atoms_of_the_replaced_atom_Å": {"Al": [2.45], "Ga": [2.46, 2.46, 2.46]}, "by_charge": {"0": {"no_atom_moved_in_this_functional": true, "nearest_atoms_Å": {"Ga": [2.41, 2.41, 2.45], "Al": [2.53]}, "guest_off_its_site_Å": 0.05, "largest_move_of_a_host_atom_Å": 0.08, "the_cell's_moment_μB": 1, "moment_on_the_guest_μB": 0.16, "highest_filled_orbital": {"eV": -0.47, "percent_on_the_guest": 18}, "lowest_empty_orbital": {"eV": -0.16, "percent_on_the_guest": 24}}, "-1": {"no_atom_moved_in_this_functional": true, "nearest_atoms_Å": {"Ga": [2.4, 2.41, 2.41], "Al": [2.43]}, "guest_off_its_site_Å": 0.03, "largest_move_of_a_host_atom_Å": 0.06, "the_cell's_moment_μB": 0, "highest_filled_orbital": {"eV": -0.33, "percent_on_the_guest": 20}, "lowest_empty_orbital": {"eV": 1.97, "percent_on_the_guest": 1}}}}, "HSE06": {"moments_and_shares": "Hirshfeld's and Voronoi's, in our DFT code", "nearest_atoms_of_the_replaced_atom_Å": {"Al": [2.45], "Ga": [2.46, 2.46, 2.46]}, "by_charge": {"0": {"nearest_atoms_Å": {"Ga": [2.42, 2.42, 2.46], "Al": [2.57]}, "guest_off_its_site_Å": 0.08, "largest_move_of_a_host_atom_Å": 0.08, "the_cell's_moment_μB": 1, "moment_on_the_guest_μB": 0.3, "highest_filled_orbital": {"eV": -0.48, "percent_on_the_guest": 17}, "lowest_empty_orbital": {"eV": 0.2, "percent_on_the_guest": 26}}, "-1": {"no_atom_moved_in_this_functional": true, "nearest_atoms_Å": {"Ga": [2.4, 2.41, 2.41], "Al": [2.43]}, "guest_off_its_site_Å": 0.03, "largest_move_of_a_host_atom_Å": 0.06, "the_cell's_moment_μB": 0, "highest_filled_orbital": {"eV": -0.37, "percent_on_the_guest": 17}, "lowest_empty_orbital": {"eV": 2.31, "percent_on_the_guest": 1}}}}, "DD-RSH-CAM": {"moments_and_shares": "Hirshfeld's and Voronoi's, in our DFT code", "nearest_atoms_of_the_replaced_atom_Å": {"Al": [2.45], "Ga": [2.46, 2.46, 2.46]}, "by_charge": {"0": {"nearest_atoms_Å": {"Ga": [2.43, 2.43, 2.47], "Al": [2.56]}, "guest_off_its_site_Å": 0.07, "largest_move_of_a_host_atom_Å": 0.09, "the_cell's_moment_μB": 1, "moment_on_the_guest_μB": 0.29, "highest_filled_orbital": {"eV": -0.44, "percent_on_the_guest": 19}, "lowest_empty_orbital": {"eV": 0.28, "percent_on_the_guest": 25}}, "-1": {"no_atom_moved_in_this_functional": true, "nearest_atoms_Å": {"Ga": [2.41, 2.41, 2.41], "Al": [2.42]}, "guest_off_its_site_Å": 0.03, "largest_move_of_a_host_atom_Å": 0.06, "the_cell's_moment_μB": 0, "highest_filled_orbital": {"eV": -0.35, "percent_on_the_guest": 17}, "lowest_empty_orbital": {"eV": 2.35, "percent_on_the_guest": 1}}}}}, "structure": {"host": {"relaxed_in": "r²SCAN", "relaxed_by": "our DFT code", "cell": {"a": 5.671}, "sites": [["Ga", "3c", 0, 0.5, 0.5], ["Al", "1a", 0, 0, 0], ["As", "4e", 0.2498, 0.2498, 0.2498]], "starting_structure": "an ordered model of a disordered alloy, made by putting other elements into a structure from the Materials Project or the Crystallography Open Database and relaxing it with the learned potential PET-OMat"}, "defect_in_r²SCAN": {"supercell_vectors_Å": [[-5.671, -5.671, 5.671], [-5.671, 5.671, 5.671], [-5.671, 0.0, -11.342]], "the_16_nearest_atoms_from_the_guest_by_charge_Å": {"0": [["Ga", 1.38, 1.37, -1.43], ["Ga", -1.44, 1.37, 1.37], ["Ga", 1.36, -1.51, 1.36], ["Al", -1.44, -1.5, -1.43], ["As", 2.79, -0.05, 2.79], ["As", -0.04, 2.81, 2.82], ["As", 2.82, 2.82, -0.04], ["As", 2.81, -0.02, -2.85], ["As", -2.83, -0.03, -2.83], ["As", -2.85, -0.02, 2.82], ["As", -0.01, 2.82, -2.86], ["As", -2.87, 2.83, -0.01], ["As", -0.01, -2.88, -2.85], ["As", 2.83, -2.9, -0.02], ["As", -0.03, -2.89, 2.84], ["As", -2.86, -2.89, 0.0]], "-1": [["Ga", -1.36, 1.41, 1.4], ["Ga", 1.4, -1.37, 1.4], ["Ga", 1.4, 1.41, -1.36], ["Al", -1.4, -1.4, -1.4], ["As", -2.82, -2.83, 0.01], ["As", -2.82, 0.01, -2.83], ["As", -2.81, 0.04, 2.85], ["As", 0.01, -2.83, -2.83], ["As", 2.85, 0.04, -2.82], ["As", 2.85, -2.82, 0.03], ["As", 0.03, -2.82, 2.86], ["As", -2.81, 2.86, 0.03], ["As", 0.04, 2.87, -2.82], ["As", 2.85, 0.0, 2.86], ["As", 2.86, 2.87, 0.0], ["As", 0.0, 2.87, 2.86]]}}}, "notes": {"on all the methods": ["Charges from +3 to −1 were calculated, in a supercell of 48 atoms whose images lie 9.8 Å apart. There, at one mean-value k-point, away from Γ, VASP relaxed 31 defect structures with PBEsol, and then, with r²SCAN, the best at each charge that the defect held. A relaxation stops, often at its first step in the second functional, once it is predicted to gain under 4 meV more in the first or 8 meV in the second (16 after its first step), and that gain is counted. One that runs out of steps may have up to 50 meV left. The size correction (after Kumagai and Oba) uses a static permittivity of 12.6. Of the structures in PBEsol, 8 began from random distortions, at charges of 0 and −1. Where PBEsol left other forms near the best there, the lowest few were relaxed in r²SCAN too. That stage found no clearly lower state that is counted.", "Only the nearest neighbours are listed, so longer bonds may be left out.", "Every value leaves out spin–orbit coupling, which in r²SCAN narrows the host's gap by 0.10 eV (8%).", "The host was relaxed with its symmetry kept. On a coarser k-mesh that both codes took, VASP's gap with the supercell's PAW files differs from our DFT code's in HSE06 by −0.017 eV (−1.0%), and in DD-RSH-CAM by −0.084 eV (−4.5%). The conduction-band bottom is set by our DFT code's gap, so depths below it from VASP's cells would change by as much against VASP's own.", "DD-RSH-CAM's share of exact exchange comes from the electronic permittivity in r²SCAN, and wasn't made self-consistent. Fitted to the screening in the random-phase approximation on r²SCAN's bands, its inverse range is 1.20 Å⁻¹.", "The search can still miss a lower structure. In 91 settled defects of a random sample, twelve further random starting structures at each charge that they held lowered the least energy at some Fermi level by over 0.1 eV in 11, in r²SCAN's first supercell. The median of those falls was 0.4 eV (17% of the gap), and the largest 1.9 eV. Counting unstable charges too, 27 of 424 states fell by over 0.1 eV. This record's values include no such further random structures.", "To scale any error here, 0.1 eV is 6% of this crystal's gap in HSE06. The tests and other runs of ours that the methods' notes cite mostly used earlier builds of the programs."], "on r²SCAN": ["Aligned by the mean electrostatic potential, HSE06's valence-band top lies 0.18 eV below r²SCAN's, and its conduction-band bottom 0.21 eV above r²SCAN's, whose gap is 1.28 eV with the supercell's settings. Unless it is said below, a deep level stays put while those edges move, so its depth changes by that edge's shift.", "With r²SCAN, VASP also relaxed the states that are stable or nearly so in a larger supercell, of 96 atoms whose images lie 13.9 Å apart, and corrected them likewise. That changed their energies by −0.28 eV at 0 and +0.01 eV at −1. In that cell they and the perfect crystal were last relaxed with four k-points in place of one, which by itself changed their energies by up to 0.02 eV, except that a state with a trapped or a widely spread carrier kept one, and takes that change from a state without it. The results include those changes, while the structures are the first cell's. Any other charge takes the change of the nearest one that was repeated. Counting from the valence-band top, the first cell alone gave (0/−1) shallow, about 0.043 eV from the valence-band top by a hydrogen-like model.", "At a charge of 0 the hole has a wide orbital made of the band's own states, so that hole's energy is counted from the valence-band top, and moves with it from r²SCAN to HSE06.", "At a charge of −1, it has 3 Ga at 2.41 Å and 1 Al at 2.43 Å, where As had 1 Al at 2.45 Å and 3 Ga at 2.46 Å. At a charge of 0, with one unpaired electron, it has 3 Ga at 2.41 to 2.45 Å and 1 Al at 2.53 Å, where As had 1 Al at 2.45 Å and 3 Ga at 2.46 Å.", "These energies put the crystal 3 meV per atom above its competing phases of other formulas, which is within the functional's error, so it is taken as level with them, which narrows the chemical potentials' range or fixes them.", "These numbers aren't settled, and are only for information. With the Fermi level at the valence-band top, the formation energy came out at 2.84 eV at a charge of +3.", "With the Fermi level at the valence-band top, the formation energy is 2.09 eV at a charge of +2 and 1.45 eV at +1. By these runs those charges are never stable, and in a larger cell the defect may not keep them.", "With the Fermi level less than 0.56 eV below the conduction-band bottom its energy is below zero, so it would form until it had pushed the Fermi level back.", "The level (0/−1) is probably shallow, since nearly all of its depth is the correction for the cell's size.", "The chemical potentials rest on energies at 0 K in r²SCAN, by our DFT code, of the elements, the host and any competing phases, each relaxed within its symmetry and searched for lower magnetic states in small cells. Those phases were picked from lists of known and predicted crystals by earlier calculations and learned potentials' estimates, so one may have been missed. Unmeasured cells that seem to be only the host with a little of the guest weren't counted."], "on HSE06": ["Our DFT code then relaxed the perfect cell and six of the defect's structures in HSE06, on the same lattice. The perfect cell's atoms hardly moved. The valence-band top and the gap of 1.67 eV are HSE06's by our DFT code for the crystal's own cell, whose atoms were relaxed likewise, but on a k-mesh and with its symmetry kept. That hardly changed the gap.", "A carrier that is widely spread in r²SCAN isn't shown to be localised in the hybrid. In so small a cell such a hole's exchange with itself and the size correction tend to make its level too deep, and it may really be shallow.", "At each structure's end our DFT code searched for a lower electronic state, with the net spin free. The atoms were held in that search, so it can miss a state that is lower only once they have moved. For the states that count it found none more than 0.03 eV lower.", "With r²SCAN, VASP also relaxed the states that are stable or nearly so in a larger supercell, of 96 atoms whose images lie 13.9 Å apart, and corrected them likewise. That changed their energies by −0.28 eV at 0 and +0.01 eV at −1. In that cell they and the perfect crystal were last relaxed with four k-points in place of one, which by itself changed their energies by up to 0.02 eV, except that a state with a trapped or a widely spread carrier kept one, and takes that change from a state without it. HSE06 wasn't run in that cell, and its energies at those charges are given the same changes. Any other charge takes the change of the nearest one that was repeated.", "As the Fermi level rises through the gap, the defect's charge goes from 0 to −1. (0/−1) lies 0.28 eV above the valence-band top and 1.39 eV below the conduction-band bottom. No positive state was found to be stable in the gap (though the crossing (+1/0) lies only 0.33 eV inside the valence band).", "Counting from the valence-band top, the study from r²SCAN's energies, in the same gap, has (0/−1) at 0.14 eV.", "At a charge of −1, it has 3 Ga at 2.41 Å and 1 Al at 2.43 Å, where As had 1 Al at 2.45 Å and 3 Ga at 2.46 Å. At a charge of 0, with one unpaired electron and 44% of the atoms' spin on one Ge and one Al, it has 3 Ga at 2.42 to 2.46 Å and 1 Al at 2.57 Å, where As had 1 Al at 2.45 Å and 3 Ga at 2.46 Å.", "The defect's own relaxation in HSE06 gained 0.14 eV at +3, 0.07 eV at +2, 0.03 eV at +1, 0.02 eV at 0 and 0.00 eV at −1.", "The following capture's numbers are only for information, and aren't settled, since a carrier has a wide orbital, which so small a cell confines. At a charge of 0 the defect can capture an electron from the conduction-band bottom, which frees 1.39 eV. The atoms then move, by 1.9 amu^½ Å in mass-weighted distance, and give 0.22 eV to phonons, so the emission peaks at 1.17 eV. Of that relaxation, 0.03 eV is the correction for the cell's size, mostly for the ions' polarisation beyond it. The motion and its forces are only those within the cell. By the forces that set off that motion, the phonons' mean energy is 33 meV, and so the Huang–Rhys factor is 6.6. That makes the band 0.20 eV wide at half its height in the cold, and 0.27 eV at 300 K. The two states' parabolas cross 1.6 eV up, which is the classical barrier to capture without light. Any error in HSE06's gap passes into these energies."], "on DD-RSH-CAM": ["Our DFT code then relaxed the perfect cell and six of the defect's structures in DD-RSH-CAM, on the same lattice. The perfect cell's atoms moved by up to 0.01 Å, which gained 0.01 eV, and the defect's structures were given the same moves beforehand. The valence-band top and the gap of 1.89 eV are DD-RSH-CAM's by our DFT code for the crystal's own cell, whose atoms were relaxed likewise, but on a k-mesh and with its symmetry kept. That widened the gap by 0.01 eV. DD-RSH-CAM's share of exact exchange falls from 100% at short range to 9% at long range, which is the inverse of the crystal's electronic permittivity, and is half way between at 0.4 Å.", "A carrier that is widely spread in r²SCAN isn't shown to be localised in the hybrid. In so small a cell such a hole's exchange with itself and the size correction tend to make its level too deep, and it may really be shallow.", "At each structure's end our DFT code searched for a lower electronic state, with the net spin free. The atoms were held in that search, so it can miss a state that is lower only once they have moved. For the states that count it found none more than 0.03 eV lower.", "With r²SCAN, VASP also relaxed the states that are stable or nearly so in a larger supercell, of 96 atoms whose images lie 13.9 Å apart, and corrected them likewise. That changed their energies by −0.28 eV at 0 and +0.01 eV at −1. In that cell they and the perfect crystal were last relaxed with four k-points in place of one, which by itself changed their energies by up to 0.02 eV, except that a state with a trapped or a widely spread carrier kept one, and takes that change from a state without it. DD-RSH-CAM wasn't run in that cell, and its energies at those charges are given the same changes. Any other charge takes the change of the nearest one that was repeated.", "As the Fermi level rises through the gap, the defect's charge goes from 0 to −1. (0/−1) lies 0.35 eV above the valence-band top and 1.55 eV below the conduction-band bottom. No positive state was found to be stable in the gap (though the crossing (+1/0) lies only 0.25 eV inside the valence band).", "Counting from the valence-band top, the study from r²SCAN's energies, in HSE06's gap of 1.7 eV, has (0/−1) at 0.14 eV. That puts (0/−1) 1.54 eV below HSE06's conduction-band bottom.", "At a charge of −1, it has 3 Ga at 2.41 Å and 1 Al at 2.42 Å, where As had 1 Al at 2.45 Å and 3 Ga at 2.46 Å. At a charge of 0, with one unpaired electron and 42% of the atoms' spin on one Ge and one Al, it has 3 Ga at 2.43 to 2.47 Å and 1 Al at 2.56 Å, where As had 1 Al at 2.45 Å and 3 Ga at 2.46 Å.", "The defect's own relaxation in DD-RSH-CAM gained 0.07 eV at +3, 0.06 eV at +2, 0.03 eV at +1, 0.02 eV at 0 and 0.00 eV at −1.", "The following capture's numbers are only for information, and aren't settled, since a carrier has a wide orbital, which so small a cell confines. At a charge of 0 the defect can capture an electron from the conduction-band bottom, which frees 1.55 eV. The atoms then move, by 1.9 amu^½ Å in mass-weighted distance, and give 0.20 eV to phonons, so the emission peaks at 1.34 eV. Of that relaxation, 0.03 eV is the correction for the cell's size, mostly for the ions' polarisation beyond it. The motion and its forces are only those within the cell. By the forces that set off that motion, the phonons' mean energy is 33 meV, and so the Huang–Rhys factor is 6.1. That makes the band 0.19 eV wide at half its height in the cold, and 0.26 eV at 300 K. The two states' parabolas cross 2.2 eV up, which is the classical barrier to capture without light. Any error in DD-RSH-CAM's gap passes into these energies."]}, "run_times": ["HSE06 single point, with a search for lower states, in our DFT code, 2 runs (48 atoms): 79 to 113 s each on 8 vCPUs (AMD EPYC, Intel Xeon).", "HSE06 relaxation, with a search for lower states, in our DFT code, 7 runs (48 atoms): 70 to 1,010 s each on 8 vCPUs (AMD EPYC, Intel Xeon).", "HSE06 band edges of the host in our DFT code (8 atoms): 5 s on 16 vCPUs (AMD EPYC).", "HSE06 relaxation of the host's own cell in our DFT code (8 atoms): 14 s on 8 vCPUs (AMD EPYC).", "HSE06 band edges of the host in our DFT code (8 atoms): 12 s on 8 vCPUs (AMD EPYC).", "DD-RSH-CAM single point, with a search for lower states, in our DFT code, 2 runs (48 atoms): 141 to 181 s each on 8 vCPUs (AMD EPYC, Intel Xeon).", "DD-RSH-CAM relaxation, with a search for lower states, in our DFT code, 7 runs (48 atoms): 105 to 1,250 s each on 8 vCPUs (AMD EPYC, Intel Xeon).", "DD-RSH-CAM band edges of the host in our DFT code (8 atoms): 8 s on 16 vCPUs (AMD EPYC).", "DD-RSH-CAM relaxation of the host's own cell in our DFT code (8 atoms): 29 s on 8 vCPUs (Intel Xeon).", "DD-RSH-CAM band edges of the host in our DFT code (8 atoms): 76 s on 8 vCPUs (Intel Xeon).", "HSE06 single point of a reference in our DFT code, 2 runs (2 atoms): 16 to 28 s each on 8 vCPUs (AMD EPYC).", "r²SCAN single point, with a search for lower states, in our DFT code, 3 runs (48 atoms): 27 to 69 s each on 8 vCPUs (AMD EPYC, Intel Xeon).", "r²SCAN single point of a reference in our DFT code, 2 runs (2 atoms): 4 to 5 s each on 8 vCPUs (AMD EPYC)."]}